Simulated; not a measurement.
{"film": "amorphous In–Ga–Zn oxide (In:Ga:Zn = 1:3:6)", "atoms_in_a_cell": {"In": 7, "Ga": 21, "Zn": 42, "O": 84}, "method": "Plane-wave PAW calculations in our DFT code, on periodic amorphous cells of about 72 metal atoms, which a learned potential quenched and r²SCAN relaxed. The other methods are single points there, and the nuclei are at rest. DD-PBE0 has 1/ε∞ of exact exchange, and HISS is a double range-separated hybrid. DD-RSH-CAM has Thomas and Fermi's range here, counting the d shells, which isn't fitted to ε(q) as the published method's is. In the gaps that share is 0.288 and that range 1.29 Å⁻¹, while for ε∞ DD-PBE0's share is 1.11 over r²SCAN's ε∞ of the cell. The structures are from the one k-point (¼, ¼, ¼), and the levels and masses from a 2×2×2 mesh that includes Γ. Permittivities are by perturbation theory, with the field on a shifted 2×2×2 mesh. The middle of the smooth cutoff is at 540 eV, or 510 in the hybrids and 570 in TASK, and the ageing's trials were at 330.", "film's_making": "The film is modelled by 8 cubic, periodic and stoichiometric cells of 154 atoms, with no surface and no hydrogen of their own. A learned potential cooled each from a melt, at 10 K/ps from 1,900 to 700 K, at no pressure. r²SCAN relaxed the cells to zero pressure, though a cube keeps a shear stress of about 1 GPa, and aged them: it put a vacancy (neutral, and +2) or a proton at each O, or a hydride beside each metal atom, relaxed, undid that and relaxed again, and kept any form that was over 0.04 eV lower with no O–O or metal–metal bond. A wider search can still find lower ones. A sputtered or ALD film isn't made so, and its structure may differ.", "definitions": "The gap is from the highest filled level to the lowest empty one. The former is a localised tail state, so it isn't a Tauc gap. An edge's zero is the electrostatic potential within 0.5 Å of the O nuclei, less the free atom's, as a mean. It depends on the PAW datasets, so only changes between films in one method mean anything. Those aren't band offsets, since the zero moves with O's neighbours, as a core level does. The mass is the mean of three at the conduction band's minimum, with no carriers. The ions' part is harmonic and at fixed strain, and one soft mode can raise it greatly, so a film's is its cells' median. A metal atom is bonded to each O within 2.65 Å for In, 2.4 for Ga and 2.5 for Zn. The number of atoms that a state is spread over is the inverse of the sum of their shares' squares. Bragg strength is the mean of the three largest |⟨exp(ik·r)⟩|², and crystal-like atoms are counted by Steinhardt's q₆, each for the more ordered of the cations and the anions. A cell that passed 0.35 or 25% was dropped.", "known_errors": "In one cell of InGaZnO₄, Γ alone gave gaps within 0.05 eV (1.1%) of this mesh's in r²SCAN, TASK, HSE06, PBE0, DD-RSH-CAM and G₀W₀, and finer meshes raised r²SCAN's ε∞ by 0.4%. G₀W₀'s gap there, at Γ, was 21% wider from HSE06 than from r²SCAN. Before any ageing, eight cells of InGaZnO₄ that were three times as large had mean gaps at Γ 11 ± 4% narrower in r²SCAN and 7 ± 2% in HSE06 than eight of this size (with standard errors). So the gap isn't converged in size, probably since a larger cell holds a deeper tail state. In r²SCAN those cells were 1.3 ± 0.8% denser, and their mean bonds 0.1 to 0.2% longer. For ten cells drawn at random across the films, r²SCAN in VASP (at 600 eV, with its own PAW datasets) gave gaps at Γ 1.2 to 2.7% narrower than our DFT code's, and pressures of 0.8 to 1.1 GPa, which our DFT code's stiffnesses turn into 0.8 to 1.2% more volume. With harder datasets, at 750 eV and Γ alone, one of them had −0.6 GPa.", "lab_check": "Against measured films, r²SCAN's densities of InGaZnO₄, In₂O₃ and Ga₂O₃ were 2.3% off and the peaks of six bond lengths 0.9% (root mean squares), within our bars of 5 and 2%. Ten measured gaps, of eight compositions from In:Ga:Zn 1:0:1 to Ga₂O₃, were compared with the nearest of ours. On average HSE06's were 21% too narrow, which misses our bar of 15%, r²SCAN's 56%, TASK's 25% and those of G₀W₀ on r²SCAN 6%, while HISS's were 8% too wide, DD-PBE0's 9% and DD-RSH-CAM's 34%. A measured gap is an extrapolated onset, which leaves out the tail states that set these. HSE06's changes with composition were off by 18% of the measured changes (0.14 eV), within our bar of 50%. With no bar set, for InGaZnO₄ and Ga₂O₃ the root of DD-PBE0's ε∞ was 3 to 5% under the refractive index at 620 to 980 nm, and that ε∞ with the ions' part was 1 and 10% over the static permittivity. The masses and edges weren't checked.", "cell": 6, "structure_in_r²SCAN": {"cube's_side_Å": 12.4301, "positions_Å": ["In 8.471 5.402 5.067", "In 9.095 8.709 3.482", "In 3.591 6.471 2.772", "In 5.210 3.165 4.242", "In 11.411 9.405 5.183", "In 8.561 9.311 9.028", "In 10.317 7.108 7.252", "Ga 1.346 1.934 3.132", "Ga 1.901 9.309 3.098", "Ga 7.694 4.679 11.404", "Ga 5.643 0.536 5.842", "Ga 8.826 12.384 1.188", "Ga 5.017 3.251 7.787", "Ga 5.894 8.432 10.498", "Ga 11.819 4.391 6.309", "Ga 8.770 1.289 8.147", "Ga 11.844 2.186 8.705", "Ga 1.747 7.650 9.907", "Ga 6.490 7.146 3.586", "Ga 12.323 5.193 9.337", "Ga 2.858 5.211 8.211", "Ga 1.944 4.326 1.418", "Ga 0.862 11.819 5.407", "Ga 8.186 9.514 0.144", "Ga 6.127 2.019 11.047", "Ga 0.846 10.084 12.265", "Ga 11.318 11.668 8.121", "Ga 3.656 8.801 0.338", "Zn 0.906 9.334 7.536", "Zn 0.121 6.329 12.283", "Zn 8.668 11.337 6.064", "Zn 10.649 3.306 3.682", "Zn 5.957 10.279 7.835", "Zn 5.220 9.464 2.882", "Zn 3.900 9.229 5.248", "Zn 11.331 9.080 10.117", "Zn 3.540 5.965 11.470", "Zn 3.945 8.188 7.636", "Zn 5.264 0.092 9.262", "Zn 7.954 3.126 2.484", "Zn 0.086 11.565 2.584", "Zn 2.136 2.184 6.475", "Zn 9.197 4.201 8.213", "Zn 7.049 6.016 8.378", "Zn 5.642 11.458 0.316", "Zn 5.139 4.111 0.864", "Zn 2.173 4.479 4.582", "Zn 8.077 2.151 5.383", "Zn 0.192 6.820 3.075", "Zn 11.022 1.402 5.864", "Zn 0.662 2.854 11.424", "Zn 10.217 0.022 3.731", "Zn 3.510 2.994 10.382", "Zn 7.966 11.979 10.697", "Zn 1.552 0.123 10.284", "Zn 9.575 5.927 1.672", "Zn 6.007 1.037 2.290", "Zn 4.941 5.918 5.960", "Zn 9.589 2.169 11.157", "Zn 11.332 0.239 12.339", "Zn 7.259 8.489 5.971", "Zn 11.362 3.464 1.108", "Zn 9.637 6.405 10.618", "Zn 3.549 12.202 3.099", "Zn 3.474 10.119 10.020", "Zn 1.437 7.012 5.951", "Zn 11.279 8.594 1.351", "Zn 3.093 11.479 7.445", "Zn 3.346 1.490 0.461", "Zn 6.245 6.848 0.427", "O 3.427 8.245 9.416", "O 5.034 11.962 7.276", "O 7.440 0.338 5.691", "O 10.053 2.291 9.229", "O 9.746 1.760 4.456", "O 8.901 5.749 12.290", "O 2.675 9.647 6.785", "O 10.513 4.676 5.062", "O 6.055 0.168 11.181", "O 8.456 6.580 3.248", "O 3.496 5.206 0.890", "O 5.569 4.985 7.637", "O 0.722 9.071 9.395", "O 0.005 0.468 8.951", "O 5.714 6.326 2.158", "O 7.752 2.811 11.386", "O 5.079 9.766 1.018", "O 2.773 8.158 1.788", "O 3.155 11.898 9.357", "O 5.910 3.050 2.266", "O 4.124 4.933 4.420", "O 9.345 8.889 1.393", "O 0.982 5.125 5.932", "O 9.765 10.719 4.545", "O 12.265 10.847 6.732", "O 4.501 0.223 1.394", "O 9.377 8.214 5.702", "O 7.549 11.078 0.942", "O 8.418 2.781 7.183", "O 2.243 2.582 4.613", "O 7.410 3.685 4.387", "O 12.186 7.963 6.585", "O 11.199 8.315 3.423", "O 4.632 7.621 11.692", "O 6.679 6.585 5.354", "O 3.103 3.442 7.599", "O 7.546 0.307 8.992", "O 7.012 8.984 3.787", "O 2.232 1.752 11.204", "O 0.426 11.779 11.696", "O 11.511 6.549 1.483", "O 7.149 8.184 11.888", "O 3.499 10.314 3.641", "O 9.358 0.341 11.875", "O 2.505 2.639 1.792", "O 10.020 0.222 7.158", "O 1.696 0.190 2.748", "O 11.333 2.202 12.043", "O 7.916 1.165 2.185", "O 5.356 8.933 6.558", "O 1.597 7.760 4.154", "O 2.135 0.267 6.332", "O 10.453 10.384 8.980", "O 4.706 2.657 11.995", "O 12.265 2.885 2.757", "O 6.038 5.155 11.909", "O 3.501 4.839 9.910", "O 8.637 5.816 7.118", "O 5.487 10.130 9.781", "O 1.806 6.964 11.573", "O 11.882 8.920 11.935", "O 3.252 6.500 6.865", "O 6.871 7.834 9.041", "O 9.666 3.938 2.055", "O 8.533 10.173 10.885", "O 9.974 7.766 9.235", "O 5.189 2.198 9.332", "O 0.679 9.912 1.700", "O 1.320 6.186 8.732", "O 12.139 2.615 6.882", "O 8.294 5.119 9.699", "O 11.490 5.934 10.716", "O 0.557 4.348 0.242", "O 0.417 3.442 9.559", "O 0.705 10.386 4.255", "O 5.359 2.355 6.220", "O 7.807 10.027 7.220", "O 11.120 5.128 7.891", "O 10.642 12.130 1.820", "O 12.089 0.460 4.548", "O 2.612 9.925 11.765", "O 4.619 7.842 4.010", "O 4.996 0.822 4.090", "O 1.667 5.400 2.907"], "greatest_shear_stress_from_being_held_cubic_GPa": 1.6}, "network_in_r²SCAN": {"percent_of_atoms_by_their_number_of_bonds": {"In": {"5": 57, "6": 43}, "Ga": {"4": 90, "5": 10}, "Zn": {"4": 88, "5": 10, "6": 2}, "O": {"3": 45, "4": 55}}, "bonds'_quartiles_Å": {"In–O": [2.118, 2.163, 2.234], "Ga–O": [1.826, 1.855, 1.892], "Zn–O": [1.946, 1.978, 2.04]}, "percent_of_linked_polyhedra_that_share": {"a corner": 87, "an edge": 12, "a face": 0}, "radius_of_a_cell's_widest_void_to_the_nuclei_Å": 2.5, "Bragg_strength": 0.27, "percent_of_crystal-like_atoms": 0, "mean_Bader_charges_e": {"In": 1.93, "Ga": 1.93, "Zn": 1.31, "O": -1.3}}, "edge_states_in_HSE06": {"highest_filled": {"atoms_that_it_is_spread_over": 28, "percent_on": {"In": 1, "Ga": 2, "Zn": 17, "O": 81}}, "lowest_empty": {"atoms_that_it_is_spread_over": 135, "percent_on": {"In": 9, "Ga": 12, "Zn": 30, "O": 48}}}, "warnings_on_these_values": ["permittivities: soft_polar_mode"], "values": {"gap, in eV": {"r²SCAN": 1.46, "TASK": 2.45, "HSE06": 2.62, "HISS": 3.51, "DD-PBE0": 3.69, "DD-RSH-CAM": 4.52, "G₀W₀ on r²SCAN": 3.17}, "valence edge against a reference at the O atoms, in eV": {"r²SCAN": -10.09, "TASK": -10.58, "HSE06": -10.94, "HISS": -11.94, "DD-PBE0": -11.63, "DD-RSH-CAM": -12.48}, "conduction edge against a reference at the O atoms, in eV": {"r²SCAN": -8.63, "TASK": -8.13, "HSE06": -8.32, "HISS": -8.42, "DD-PBE0": -7.94, "DD-RSH-CAM": -7.97}, "electron's effective mass, in m₀": {"r²SCAN": 0.241, "TASK": 0.305, "HSE06": 0.274}, "optical permittivity ε∞": {"r²SCAN": 3.97, "DD-PBE0": 3.51}, "ions' part of the static permittivity": {"r²SCAN": 8.6}, "density, in g/cm³": {"r²SCAN": 5.5}, "mean In–O bond, in Å": {"r²SCAN": 2.182}, "mean Ga–O bond, in Å": {"r²SCAN": 1.866}, "mean Zn–O bond, in Å": {"r²SCAN": 2.005}, "mean number of bonds of In": {"r²SCAN": 5.43}, "mean number of bonds of Ga": {"r²SCAN": 4.1}, "mean number of bonds of Zn": {"r²SCAN": 4.14}, "mean number of bonds of O": {"r²SCAN": 3.55}}, "ageing_in_r²SCAN": {"trials": 340, "of_which_lowered_the_cell": 2, "lower_forms_taken": 1, "each_cell's_fall_in_energy_eV": [0.23], "like_trials_afterwards_at_random_sites": 24, "falls_of_over_0.04_eV_in_those": []}, "note_on_the_runs": "A run of the ageing, or of its test, holds dozens to hundreds of relaxations, of which only the longest gives the steps and atoms below. A figure in a warning there is one run's.", "run_times": ["anneals by molecular dynamics, and relaxations with a learned potential, and not DFT, 7 runs (154 atoms): 130 to 1,125 s each on one shared H100.", "r²SCAN relaxation of the atoms and the volume, in our DFT code (154 atoms): 46 s on 16 vCPUs (AMD EPYC).", "r²SCAN relaxations that age the cell, in our DFT code (153 atoms): 1,206 s on one H200.", "r²SCAN relaxation of the atoms and the volume, in our DFT code (154 atoms): 12 s on one H200.", "permittivities by perturbation theory, in r²SCAN and then DD-PBE0, in our DFT code (154 atoms): 129 s on one H200.", "single points in r²SCAN, TASK, HSE06, HISS, DD-PBE0, DD-RSH-CAM, with the search for lower states, in our DFT code (154 atoms): 134 s on one H200.", "G₀W₀ on r²SCAN, in our DFT code (154 atoms): 36 s on one H200.", "effective masses by perturbation theory, in r²SCAN, TASK and HSE06, in our DFT code (154 atoms): 21 s on one H200.", "r²SCAN relaxations that test the cell's ageing, in our DFT code (153 atoms): 78 s on one H200."]}